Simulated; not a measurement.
{"formula": "Ba2ZrS4", "space_group": "I4/mmm", "property": "an insulator's quasiparticle gap, as photoemission measures it", "method": {"name": "a repeat of G₀W₀, starting from the crystal as relaxed in r²SCAN+rVV10", "program": "VASP 6.6.1", "settings": {"start": "r²SCAN"}, "as_run": ["G₀W₀ was repeated only on a coarser k-mesh and with the smaller bases, with no estimate of the repeat's own error. The corrections for finer meshes and for the largest basis are our DFT code's in both results, and are unchecked."], "by_quantity": ["band gap, least direct gap: G₀W₀ from r²SCAN"], "the_first_calculation_in_general": "One step of many-body perturbation theory corrects a starting functional's band edges for screened exchange and correlation. Excitons, phonons and spin–orbit coupling, which usually lower absorption edges, are left out. Started from r²SCAN it averaged 0.1 eV above 24 simple solids' measured gaps, and started from HSE06 0.3, scattering by 0.2. From r²SCAN, shallow filled d levels left gaps too narrow, by 1.4 eV in CuCl and 0.5 in ZnO, probably partly because our basis is incomplete. Our DFT code calculates the quasiparticle levels. Our own scripts extrapolate them in plane waves and k-points, interpolate the corrections onto the crystal's denser bands, and for heavy atoms may estimate spin–orbit coupling from its effect in r²SCAN."}, "notes": ["VASP repeated G₀W₀ from r²SCAN on the ground state's structure, with its own PAW files, on 32 k-points. VASP also repeated the runs that extrapolate the basis, up to a cutoff of 165 eV in the screening, on a coarse mesh. The corrections for finer meshes and higher cutoffs are our DFT code's."], "caution": "Some of these results are doubtful; see the notes after them.", "values": {"band_gap_by_G₀W₀_from_r²SCAN_in_eV": 1.83, "least_direct_gap_by_G₀W₀_from_r²SCAN_in_eV": 2.02, "excess_of_the_least_direct_gap_over_the_band_gap_by_G₀W₀_from_r²SCAN_in_eV": 0.19}, "structure": {"cell": {"a": 4.959, "c": 15.761}, "sites": [["Ba", "4e", 0, 0, 0.3582], ["Zr", "2a", 0, 0, 0], ["S", "4c", 0, 0.5, 0], ["S", "4e", 0, 0, 0.1636]], "relaxed_in": "r²SCAN+rVV10", "starting_structure": "a calculated one from the Materials Project"}, "notes_on_the_results": {"notes": ["Band gap by G₀W₀: 1.83 eV with VASP's runs in place of those of our DFT code, against 1.77 from our DFT code alone. The least direct gap is 2.02 eV, against 1.96.", "G₀W₀ was repeated only on a coarser k-mesh and with the smaller bases, with no estimate of the repeat's own error. The corrections for finer meshes and for the largest basis are our DFT code's in both results, and are unchecked."]}, "run_times": {"this_calculation": ["VASP, G₀W₀@r²SCAN quasiparticle energies with their ground state, 4 runs (7 atoms): from 7.6 min (16 k-points, 464 bands, 100 eV screening cutoff) to 29 min (16 k-points, 496 bands, 105 eV screening cutoff) on 16 vCPUs (AMD EPYC), summing to 65 min."]}}